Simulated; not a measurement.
{"formula": "LiBaNb2O6F", "space_group": "I-4m2", "property": "band gap", "method": {"name": "HSE06, without phonons or spin–orbit coupling, but for the values that name the coupling", "program": "dft", "known_error": "In our tests on 25 oxides of early transition metals to which it gave 2 to 4 eV, HSE06 missed the measured gap, mostly an edge of absorption, by 0.4 eV on average, and was usually too wide."}, "notes": ["Coordinates of k are in the reciprocal axes of the conventional cell."], "values": {"band_gap_eV": 3.33, "gap_type": "indirect", "valence_top_at": "zone-boundary point k = (0.5, 0.5, 0)", "conduction_bottom_at": "Γ", "least_direct_gap_eV": 4.13, "least_direct_gap_at": "Γ", "band_gap_with_spin_orbit_eV": 3.33}, "structure": {"cell": {"a": 3.854, "c": 20.841}, "sites": [["Li", "2a", 0, 0, 0], ["Ba", "2c", 0, 0.5, 0.25], ["Nb", "4f", 0, 0.5, 0.6261], ["O", "4e", 0, 0, 0.149], ["O", "4e", 0, 0, 0.3489], ["O", "4f", 0, 0.5, 0.5415], ["F", "2d", 0, 0.5, 0.75]], "relaxed_in": "r²SCAN", "starting_structure": "a calculated one from the Alexandria database"}, "ground_state": {"method": "r²SCAN", "program": "dft", "energy_above_hull_meV_per_atom": 46, "band_gap_eV": 2.35, "magnetic_order": "none"}, "notes_on_the_results": {"notes": ["Spin–orbit coupling doesn't change the gap in r²SCAN on this structure, and so is taken not to change HSE06's."]}, "run_times": {"this_property": ["HSE06 single point with band energies (11 atoms, 72 k-points, bands at 1 k-point): 10 s on 16 vCPUs (Intel Xeon).", "r²SCAN+SOC single point with band energies (11 atoms, 72 k-points, with a search for the band edges over many further k-points): 24 s on 16 vCPUs (Intel Xeon).", "Together these used 9.1 vCPU-minutes.", "Of these, the runs added for a study of the band edges with spin–orbit coupling (methods run: r²SCAN+SOC) used 6.4 vCPU-minutes.", "A calculation may also rest on runs that weren't added for it."]}}